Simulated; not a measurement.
{"what": "The least recoil energy that knocks S off a surface, as in sputtering and in the ion step of plasma atomic layer etching", "surface": "bare Cu(111), then modified (added S: 12 in the cell, or 18.2 per nm²)", "kick": "It's given to the S atom, along the outward normal.", "series": "Other records change the material, its ending, the modifier, its coverage, the kicked atoms or the angle.", "method": "Born–Oppenheimer molecular dynamics in plane-wave PAW DFT, with r²SCAN in VASP, a cutoff of 400 eV and no dipole correction. It has a shifted 2×2 mesh, Gaussian smearing of 0.2 eV, whose free energy it follows, and the PAW files Cu and S.", "search": "The kicked atoms are given one common velocity, and the rest start still, at 0 K. Velocity Verlet moves them on VASP's forces, with no thermostat and a time step that keeps each move under about 0.1 Å. As bonds stretch, the electrons are solved again from spin-polarised starts, and a lower state is taken. A trial near the threshold then goes back to about where that state became the lower. The energy that it still gains is added to the outward motion of the kicked atoms and their ligands. A trial ends once the leading atom has turned back, or has come clear, with whatever it carries, by 2.5 Å more than the covalent radii's sum and at least 4 Å, or by 0.8 Å less once it's over the whole slab and pulled by under 0.2 eV/Å. One that does neither in 1.6 ps or 700 steps, or that nears the slab's next image, counts as not leaving. One that is clear counts as leaving if it has energy to spare. That is its kinetic energy along the normal, less the binding that remains and the numerical drift of the total energy, of which a hot molecule, or one with atoms that weren't kicked, is charged only its rise's share. The binding comes from the slab and the fragment calculated apart, each neutral and as it stands. Kicks are tried until one that takes it off and one that doesn't lie within 6%. That assumes that a stronger kick never does less, which can fail where the atom runs into others or can take them with it. Where that seemed likely, a weaker kick was tried too.", "limits": "This is one site and one direction, and counts only the first flight. What leaves is taken to be neutral, and the electrons stay in their lowest state that was found. Their total spin is free to change, which a real flight may be too quick for, and would then cost more. There are no vibrations, which would spread the threshold, and no spin–orbit coupling, which would lower it for a heavy open-shell atom. It isn't the ion energy at which sputtering begins, since an ion passes on only part of its energy, and that has to be turned outwards.", "check_against_measurements": "Three thresholds in r²SCAN were checked against electron-beam damage. A threshold's largest part is the energy to free an atom, which was checked by 24 elements' cohesive energies, without zero-point or spin–orbit terms. In r²SCAN those are a mean of 0.36 eV (6%) off, and the differences between elements 0.51 eV (25%), of which 94% have the right sign. The three thresholds meet the marks that were set beforehand, but those differences miss theirs, of 20%, so a comparison between elemental solids is rough. Its bonds to other elements weren't checked.", "slab": "Cu₆₀S₁₂, over 66 Å². The slab was cut from the bulk crystal, with 5 atomic layers. The lowest 2 are held at the bulk's places. The modified layer is the lowest, in r²SCAN+rVV10 in our DFT code, of those that learned potentials proposed after 21,046 trial structures. A plasma leaves a layer that is less ordered, and often thicker. Its lattice is r²SCAN+rVV10's, from our DFT code. Its free atoms were relaxed in r²SCAN in VASP, to a largest force of 0.04 eV/Å.", "threshold_in_r²SCAN": {"eV": 5.1, "between_eV": [4.962, 5.235], "found": "as the middle of those two kicks, to within 2.7%", "the_S_leaves_just_above_it_as": "S", "ratio_to_the_frozen_removal_energy": 1.09}, "the_kicked_atoms": {"about": "In r²SCAN, before the kick. Bonds are judged by distance, up to 1.25 times the covalent radii's sum, but none is counted between a compound's cations, and only one for an H on a non-metal. Bader's charges scatter by about 0.1 e between like atoms.", "kicked_mass_Da": 32.1, "depth_of_the_S_under_the_highest_atom_Å": 0.0, "bonds_to_the_rest_Å": {"S–Cu": [2.13, 2.16, 2.27]}, "Bader_charges_e": {"the_kicked_S": -0.59, "mean_of_the_atoms_that_hold_it": {"Cu": 0.5}}}, "frozen_removal_energy": {"about": "The energy to take the kicked atoms far away with every atom frozen, theirs and the slab's, as single points on the r²SCAN structure. The slab and the free atoms are each neutral, and each the lowest that a few starting spins led to. The other methods start from r²SCAN's electronic states, and only rVV10 has long-range dispersion. Nothing relaxes, so it's more than a desorption energy.", "eV": {"r²SCAN": 4.68, "r²SCAN+rVV10": 4.86, "PBEsol": 5.1, "RPBE": 3.97}, "the_methods": "agree that it costs energy", "spread_eV": 1.14, "spread_%_of_r²SCAN's": 24.3, "moments_in_r²SCAN_μB": {"free S": 2, "the slab that is left": 0.0}}, "trials_in_r²SCAN": [{"kick_eV": 4.962, "outcome": "the S turned back", "after_fs": 153, "steps_calculated": 49, "highest_rise_Å": 2.5, "gained_by_changes_of_spin_state_eV": 0.26, "drift_of_the_total_energy_%_of_the_kick": 0.7}, {"kick_eV": 5.235, "outcome": "S leaves", "after_fs": 135, "steps_calculated": 46, "highest_rise_Å": 3.15, "kinetic_energy_along_the_normal_eV": 0.16, "binding_that_remains_eV": 0.12, "spare_eV": 0.04, "gained_by_changes_of_spin_state_eV": 0.01, "drift_of_the_total_energy_%_of_the_kick": 0.1}, {"kick_eV": 6.855, "outcome": "S leaves", "after_fs": 66, "steps_calculated": 37, "highest_rise_Å": 2.93, "kinetic_energy_along_the_normal_eV": 2.05, "binding_that_remains_eV": 0.13, "spare_eV": 1.92, "gained_by_changes_of_spin_state_eV": 0.02, "drift_of_the_total_energy_%_of_the_kick": -0.1}], "the_slowest_flight_that_left": {"about": "In r²SCAN, after the kick of 5.235 eV. The rise, the kinetic energy and the pull are along the normal, for the centre of mass of the kicked atoms with any ligands that hung on them, less any that have broken away. Their moment is that within the PAW spheres, which hold only part of it.", "columns": ["fs", "rise_Å", "kinetic_energy_eV", "the_cell's_potential_energy_eV", "pull_back_eV_per_Å", "moment_μB"], "rows": [[9.6, 0.52, 4.22, 1.0, 3.19, 0.0], [21.47, 1.05, 2.51, 2.59, 2.77, 0.47], [37.21, 1.57, 1.38, 3.54, 1.69, 0.73], [54.62, 2.01, 0.78, 4.01, 1.06, 0.89], [84.21, 2.54, 0.37, 4.41, 0.53, 1.02], [122.43, 3.02, 0.19, 4.74, 0.26, 1.07]], "hardest_pull_eV_per_Å": 3.45, "at_a_rise_of_Å": 0.7, "as_S_comes_clear": {"angle_from_the_normal_deg": 24, "kinetic_energy_of_its_sideways_motion_eV": 0.03, "kinetic_energy_of_the_slab_eV": 0.33, "largest_move_of_an_atom_of_the_slab_Å": 0.57}}, "least_energy_of_a_particle_that_could_give_the_kick": {"about": "By the kinematics of one elastic head-on collision, from the r²SCAN threshold. They hold only for one direct hit from behind the atom, as by an electron that has crossed a thin foil, and aren't thresholds for a plasma's ions.", "an_ion_eV": {"He": 12.9, "Ne": 5.38, "Ar": 5.16, "Kr": 6.37, "Xe": 8.08}, "an_electron_keV": 69.7}, "tests_of_the_method": {"The frozen removal energy in r²SCAN on a shifted 4×4 mesh": {"eV": 4.68, "difference_eV": -0.01, "difference_%": -0.1}}, "structure": {"about": "In Å, with atoms counted from 0.", "cell": [[8.721, 0.0, 0.0], [-4.36, 7.553, 0.0], [0.0, 0.0, 27.0]], "symbols": ["Cu", "Cu", "Cu", "Cu", "Cu", "Cu", "Cu", "Cu", "Cu", "Cu", "Cu", "Cu", "Cu", "Cu", "Cu", "Cu", "Cu", "Cu", "Cu", "Cu", "Cu", "Cu", "Cu", "Cu", "Cu", "Cu", "Cu", "Cu", "Cu", "Cu", "Cu", "Cu", "Cu", "Cu", "Cu", "Cu", "Cu", "Cu", "Cu", "Cu", "Cu", "Cu", "Cu", "Cu", "Cu", "Cu", "Cu", "Cu", "Cu", "Cu", "Cu", "Cu", "Cu", "Cu", "Cu", "Cu", "Cu", "Cu", "Cu", "Cu", "S", "S", "S", "S", "S", "S", "S", "S", "S", "S", "S", "S"], "positions": [[-1.454, 2.518, 2.0], [-1.454, 5.035, 2.0], [-3.634, 6.294, 2.0], [0.727, 1.259, 2.0], [0.727, 3.776, 2.0], [2.907, 0.0, 2.0], [2.907, 2.518, 2.0], [2.907, 5.035, 2.0], [0.727, 6.294, 2.0], [5.087, 1.259, 2.0], [5.087, 3.776, 2.0], [7.267, 0.0, 2.0], [-0.727, 1.259, 4.056], [-0.727, 3.776, 4.056], [-2.907, 5.035, 4.056], [1.454, 0.0, 4.056], [1.454, 2.518, 4.056], [-0.727, 6.294, 4.056], [3.634, 1.259, 4.056], [3.634, 3.776, 4.056], [1.454, 5.035, 4.056], [5.814, 0.0, 4.056], [5.814, 2.518, 4.056], [3.634, 6.294, 4.056], [-0.001, 0.003, 6.1], [-0.012, 2.498, 6.077], [-2.237, 3.758, 6.116], [-2.194, 6.297, 6.118], [2.193, 1.234, 6.171], [-0.047, 5.072, 6.06], [4.358, -0.001, 6.101], [4.344, 2.513, 6.168], [2.178, 3.769, 6.146], [2.209, 6.293, 6.127], [6.52, 1.257, 6.126], [4.331, 5.021, 6.134], [-3.63, 6.294, 8.122], [0.79, 1.224, 8.2], [-1.474, 2.516, 8.203], [-1.51, 5.045, 8.225], [2.945, 0.003, 8.279], [1.504, 1.827, 10.553], [0.758, 6.233, 8.142], [5.097, 1.266, 8.198], [2.91, 2.5, 8.25], [2.927, 5.038, 8.319], [7.272, -0.02, 8.211], [5.082, 3.743, 8.241], [1.67, 5.581, 10.536], [2.84, -2.197, 13.349], [-5.818, -0.843, 11.187], [3.366, 2.332, 13.524], [1.783, 4.968, 13.154], [0.781, -0.717, 13.465], [3.856, 4.879, 14.336], [8.42, -0.88, 10.332], [5.009, 3.39, 11.112], [5.858, 3.317, 14.144], [2.832, 8.403, 13.445], [8.844, 3.363, 13.867], [0.348, 7.442, 9.965], [0.464, 3.906, 7.969], [-0.048, 4.621, 11.943], [-0.629, 1.342, 9.986], [2.04, 0.793, 12.457], [1.494, -2.33, 10.092], [2.912, 3.573, 10.232], [5.852, 5.416, 15.083], [3.171, 6.509, 12.407], [5.285, 1.841, 12.61], [2.173, 3.57, 14.892], [7.553, 2.15, 15.099]], "held_atoms": [0, 1, 2, 3, 4, 5, 6, 7, 8, 9, 10, 11, 12, 13, 14, 15, 16, 17, 18, 19, 20, 21, 22, 23], "kicked_atoms": [71], "direction_of_the_kick": [0, 0, 1], "moves_of_over_0.2_Å_by_the_end_of_the_trial_at_5.235_eV": {"Cu 55": [-0.05, 0.0, 0.21], "Cu 57": [0.28, -0.01, 0.22], "Cu 58": [0.07, 0.37, 0.25], "Cu 59": [-0.33, -0.16, 0.43], "S 62": [-0.05, -0.17, 0.09], "S 68": [-0.01, 0.17, 0.44], "S 69": [0.1, 0.12, 0.15], "S 70": [-0.22, -0.11, -0.09], "S 71": [0.06, 0.42, 3.15]}}, "run_times": ["r²SCAN relaxation in VASP (72 atoms): 4,555 s on 32 vCPUs (AMD EPYC).", "single point in VASP (r²SCAN), 6 runs (71 to 72 atoms): 400 to 2,165 s each on 32 vCPUs (AMD EPYC).", "single points of a free atom or molecule in VASP, in several spin states (r²SCAN) (1 atoms): 117 s on 16 vCPUs (AMD EPYC).", "a leg of a r²SCAN trajectory in VASP, 12 runs (72 atoms): 4,541 to 9,657 s each on 32 vCPUs (AMD EPYC).", "single points in VASP (r²SCAN, r²SCAN+rVV10, PBEsol, RPBE), 2 runs (71 to 72 atoms): 573 to 620 s each on 32 vCPUs (AMD EPYC).", "single points of a free atom or molecule in VASP, in several spin states (r²SCAN, r²SCAN+rVV10, PBEsol, RPBE) (1 atoms): 101 s on 16 vCPUs (AMD EPYC).", "r²SCAN single point in VASP, with Bader's charges by critic2 (72 atoms): 687 s on 32 vCPUs (Intel Xeon)."]}